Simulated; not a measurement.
{"formula": "Ce2Cu2O2TeSe", "space_group": "P4mm", "property": "magnetic ground state among collinear orders", "method": {"name": "r²SCAN", "program": "dft", "known_error": "On compounds of Ce, Yb and the actinides in our tests, it told rightly whether a magnet has a net moment or is an antiferromagnet in 29 of 41, and gave moments to 30 of 43 that have no magnetic order. Its competing phases and elements may have used any of our builds. Put on one zero, their energies agreed within 0.13 meV per atom in nine of ten, but about one magnetic run in fifty ended in another state."}, "notes": ["The moments are spins alone, and a site's is that within a sphere whose radius is about 0.4 of its atom's shortest bond.", "A label such as Ce1 counts that element's sites, in the structure's order.", "The values with spin–orbit coupling rest on a further run, with no atom moved and the spins started along c. All the others leave it out. A small change in Ce's spin doesn't show that the coupling matters little.", "r²SCAN leaves the 4f electron of trivalent Ce at the Fermi level, which can make an insulator a metal. A partly filled 4f shell has several states in r²SCAN, and a calculation can end in one that is up to 0.1 eV per atom above the lowest. r²SCAN binds monovalent Cu in oxides too weakly against divalent Cu and the metal, by about 0.1 eV for each Cu atom in our test against measurement. So it makes Cu₂O unstable against CuO and Cu, though the real one is stable.", "Beside the open 4f shell of trivalent Ce, Eu or Yb, the gap in r²SCAN usually opens at the 4f levels, and was 4 to 8 times too narrow in our tests on five oxides.", "The moment on Ce is the spin alone, without the orbital moment, which opposes the spin and is usually larger."], "caution": "Some of these results are doubtful; see the notes after them.", "structure": {"cell": {"a": 4.074, "c": 9.087}, "sites": [["Ce", "1a", 0, 0, 0], ["Ce", "1b", 0.5, 0.5, 0.2633], ["Cu", "2c", 0.5, 0, 0.6589], ["O", "2c", 0.5, 0, 0.1326], ["Te", "1a", 0, 0, 0.4724], ["Se", "1b", 0.5, 0.5, 0.8188]], "relaxed_in": "r²SCAN", "starting_structure": "a calculated one from the Open Quantum Materials Database"}, "values": {"magnetic_order": "ferromagnetic", "kind_of_order_is_decided_in_this_method": false, "net_moment_μB_per_formula_unit": 2.0, "magnetisation_T": 0.15, "site_moments_μB": {"Ce1": 0.93, "Ce2": 0.92}, "with_spin_orbit": {"sizes_of_spin_moments_μB": {"Ce": 0.92}, "net_spin_moment_μB_per_formula_unit": 1.98}, "without_it_on_the_same_k_points": {"sizes_of_spin_moments_μB": {"Ce": 0.93}, "net_spin_moment_μB_per_formula_unit": 2.0}, "list_of_orders_from_another_structure_or_filling": [{"order": "spins opposed in half of the Ce1–Ce2 pairs at 3.74 Å, half of the Ce1–Ce1 pairs at 4.06 Å and half of the Ce1–Ce2 pairs at 7.30 Å", "energy_meV_per_magnetic_atom": -87}, {"order": "spins opposed in half of the Ce1–Ce2 pairs at 3.74 Å, all of the Ce1–Ce1 pairs at 4.06 Å and half of the Ce1–Ce2 pairs at 7.30 Å", "energy_meV_per_magnetic_atom": -7.4}, {"order": "parallel spins with another filling of the orbitals", "energy_meV_per_magnetic_atom": -7.2}, {"order": "spins opposed in all of the Ce1–Ce2 pairs at 3.74 Å, none of the Ce1–Ce1 pairs at 4.06 Å and none of the Ce1–Ce2 pairs at 7.30 Å", "energy_meV_per_magnetic_atom": -7.1}, {"order": "parallel spins", "energy_meV_per_magnetic_atom": 0}]}, "ground_state": {"method": "r²SCAN", "program": "dft", "energy_above_hull_meV_per_atom": 33}, "notes_on_the_results": {"notes": ["By their coarse meshes of k-points, the list's energies can be several meV off.", "The magnetic order is undecided, since an order that lay near or below parallel spins in rougher runs has no final run on this structure. The values are for the lowest that has one.", "This is the lowest state found from nine collinear starts. The list's distances and energies, per Ce, are from rougher runs with fewer k-points, on the structure to which parallel spins first relaxed. With the two compared states relaxed and with the full k-points, the best other state lies 2.5 meV per Ce higher. The list leaves out further states, from +1.3 up. In the list, the states at −7.2 and 0 are metals.", "Parallel spins gain 93 meV per Ce by a distortion that changes the crystal's symmetry, to which an opposed order led. Much of that gain may come from another filling of the f orbitals, and not from the atoms' moves.", "A distortion to a lower symmetry shifts atoms by up to 0.02 Å, which is averaged out in the structure that is given. Before that averaging, Ce2 has 4 O (1 at 2.33, 2 at 2.36 and 1 at 2.38 Å); Ce1 has 4 O (1 at 2.34, 2 at 2.37 and 1 at 2.38 Å).", "Another order, which lay 7.4 meV per Ce below parallel spins in the rougher runs, has no final run on this state's structure. So their lead may be smaller.", "The list is from before parallel spins gained 93 meV per Ce, so its differences hold much of that gain, and aren't couplings of the spins."]}}